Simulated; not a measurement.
{"formula": "Fr2PdBi2", "space_group": "Cmcm", "property": "relaxed structure and formation energy", "method": {"name": "r²SCAN+rVV10", "program": "dft", "known_error": "On compounds with a large volume per atom in our tests, it missed measured formation enthalpies by 0.06 eV per atom and volumes by 1.7% on average."}, "notes": ["A learned potential took the relaxation's first steps, and DFT finished it. No distortion of lower symmetry was looked for, except any that an order of spins or orbitals brings, so the crystal may be unstable against one.", "The values with spin–orbit coupling rest on a further run, with no atom moved. All the others leave it out.", "The hull is built from a list of measured and predicted phases of these elements, in the same method. Most of those were relaxed by a learned potential and then loosely by DFT, which in a few left the potential's cell as it was.", "A label such as Fr1 counts that element's sites, in the structure's order.", "Our list of phases has no other structure of this formula, so none was compared.", "Nearly all the compounds of Fr from which the hull is built are copies of like elements' compounds, so a missing competing phase is likelier than usual.", "Francium has no stable isotope, so this crystal is radioactive."], "caution": "Some of these results are doubtful; see the notes after them.", "structure": {"cell": {"a": 7.783, "b": 15.279, "c": 7}, "sites": [["Fr", "4c", 0, 0.1954, 0.25], ["Fr", "4c", 0, 0.6084, 0.25], ["Pd", "4a", 0, 0, 0], ["Bi", "8g", 0.19, 0.9007, 0.25]], "relaxed_in": "r²SCAN+rVV10", "before_relaxation": {"source": "a guess, made by putting other elements into another crystal's structure, with its cell estimated from like compounds, by learned potentials and a fit to DFT's volumes", "space_group": "Cmcm", "cell": {"a": 8.036, "b": 15.573, "c": 7.078}, "sites": [["Fr", "4c", 0, 0.1959, 0.25], ["Fr", "4c", 0, 0.6069, 0.25], ["Pd", "4a", 0, 0, 0], ["Bi", "8g", 0.1878, 0.9002, 0.25]]}}, "values": {"formation_energy_eV_per_atom": -0.463, "energy_above_hull_meV_per_atom": 0, "band_gap_eV": 0.66, "gap_is_direct": false, "least_direct_gap_eV": 0.91, "density_g_per_cm3": 7.74, "volume_Å3_per_atom": 41.62, "magnetic_order": "none", "formation_energy_with_spin_orbit_eV_per_atom": -0.465, "band_gap_with_spin_orbit_eV": 0.62, "least_direct_gap_with_spin_orbit_eV": 0.78, "dimensions_of_bonding": 3, "is_polar": false, "nearest_neighbours_Å": {"Pd–Bi": 2.75, "Fr–Pd": 3.46, "Fr–Bi": 3.96}, "neighbours": {"Fr1": "2 Pd at 3.46 Å (61° apart), 6 Bi (2 at 3.96 and 4 at 4.07 Å) and 4 Fr (2 at 4.11 and 2 at 4.61 Å) [2 more Bi at 4.74 Å]", "Fr2": "8 Bi (2 at 3.99, 4 at 4.25 and 2 at 4.70 Å), 6 Fr (2 at 4.11, 2 at 4.61 and 2 at 4.82 Å) and 4 Pd at 4.58 Å", "Pd": "4 Bi at 2.75 Å and 2 Fr at 3.46 Å", "Bi": "2 Pd at 2.75 Å, 1 Bi at 2.96 Å and 8 Fr at 3.96 to 4.74 Å [2 more Bi at 4.63 Å]"}, "shortest_distances_of_other_pairs_Å": {"Pd–Pd": 3.5}, "lowest_mixture_of_other_formulas": [{"formula": "FrBi", "space_group": "P2_1/c", "share_of_atoms": 0.48, "formation_energy_eV_per_atom": -0.482, "structure_is_by_analogy": true}, {"formula": "Pd5Bi2", "space_group": "C2/m", "share_of_atoms": 0.28, "formation_energy_eV_per_atom": -0.272, "structure_is_from": "the Materials Project"}, {"formula": "Fr2Bi", "space_group": "Pnma", "share_of_atoms": 0.24, "formation_energy_eV_per_atom": -0.481, "structure_is_by_analogy": true}], "energy_above_that_mixture_meV_per_atom": -40}, "notes_on_the_results": {"notes": ["With a gap as narrow as this crystal's, r²SCAN+rVV10 can put the wrong valley lowest, as it does in Ge.", "The formation energy is relative to bcc Fr (a calculated form, as the solid has never been made), fcc Pd (ferromagnetic in r²SCAN+rVV10, unlike the real metal; the moments lower that metal by about 10 meV per Pd atom) and rhombohedral Bi.", "The relaxed crystal is itself among the listed phases, one built by analogy with a form of Cs₂PdBi₂.", "No moments survive from a start with parallel spins.", "The band gap is indirect, from the zone-boundary point k = (0, 0, 0.5) to a point near k = (0.47, 0, 0). The least direct gap lies at a point near k = (0.46, 0, 0). Here k is in the reciprocal axes of the conventional cell.", "Spin–orbit coupling changes the gap by at most a third, and on average narrows the direct gaps by under a third of the least one, so the bands are taken not to be inverted by it.", "Spin–orbit coupling narrows the gap in r²SCAN+rVV10 little, if at all. In our tests on such compounds of Pb, Bi or Po, that gap was typically 20 to 30% narrower than HSE06's, which may itself be too wide."]}, "run_times": {"relaxation_and_ground_state": ["The learned potential PET-MAD, first guess at the structure, which DFT may not use (10 atoms): 11 s on 4 vCPUs (AMD EPYC).", "r²SCAN+rVV10 single point, 3 runs (10 atoms): from 66 s (36 k-points) to 2.2 min (36 k-points, spin-polarised) on 4 vCPUs (Intel Xeon), summing to 5.2 min.", "r²SCAN+rVV10 relaxation, 2 runs (10 atoms): 29 s (90 k-points, 2 steps) and 1.9 min (48 k-points, 11 steps) on 16 vCPUs (Intel Xeon).", "r²SCAN+rVV10 single point with band energies, 3 runs (10 atoms, 48 k-points): from 21 s (bands at 52 k-points) to 29 s (bands at 77 k-points) on 16 vCPUs, summing to 76 s.", "r²SCAN+rVV10 single point with band energies (10 atoms, 48 k-points, bands at 10 k-points): 72 s on 4 vCPUs (Intel Xeon).", "r²SCAN+rVV10+SOC single point with band energies, 2 runs (10 atoms, 36 k-points): 1.7 min (bands at 11 k-points) and 14 min (with a search for the band edges over many further k-points) on 16 vCPUs (Intel Xeon).", "Together these used 5.5 vCPU-hours."]}}